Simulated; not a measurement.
{"material": "amorphous Al₀.₆Si₀.₄O₁.₇ on GaN", "family": "amorphous insulators on GaN and silicon carbide", "design": {"channel": "GaN", "host": "Al", "guest": "Si", "share": 0.4, "nitrogen": 0}, "what": "one periodic stack of amorphous Al₀.₆Si₀.₄O₁.₇ and GaN(0001), with two interfaces", "formula": "Al28Ga120H18N120O89Si19", "method": "Quenched from the melt with the learned potential PET-MAD, and partly relaxed in r²SCAN with the channel's inner planes held. The barriers use this stack's line-up, HSE06 edges for the channel, and dielectric-dependent PBE0 edges for the vibrating glass. The channel is two mirrored halves, whose backs are capped with hydrogen and face each other across a gap.", "check_against_measurements": {"summary": "Barriers for holes were compared with 18 photoemission values from three groups, mostly of simple oxides on GaN. A change of insulator within one group's values was 0.63 eV off, against 1.03 eV for predicting no change, but among the metal oxides alone it was hardly better than predicting no change. Barriers for electrons failed the same check (1.6 eV off, no better than no change), and oxynitrides, the interface's own dipole and the other properties are unchecked.", "properties": {"barrier for holes": {"bar": "missed, with an error in a change of 0.63 eV, where 0.5 was allowed and predicting no change gives 1.03", "least_change_taken_as_resolved": "0.65 eV"}}, "failed": {"barrier for electrons": "an error in a change of 1.63 eV, against a bar of 0.50 and 1.60 for predicting no change"}}, "known_limit": "Against 12 measured cases on GaN and SiC, ten of this method's conduction edges were within about 0.8 eV, as often high as low. MgO's was about 3 eV too low, and that of an oxide of Al and Ti 1.5 eV too high. So a change in the barrier for electrons between insulators was no better than predicting none.", "caveats": ["By our own rule, a cell is partly crystallised if its cations' strongest Bragg peak is over half a perfect crystal's. Glassy ones have 0.15 to 0.4 of it, and some lie between.", "The hybrid's gaps of these glasses can miss those of real films by about 2 eV either way. Silica's is 9.9 eV against a measured 8.9 (Afanas'ev and Stesmans, 2000), and MgO's barriers on GaN are 2.3 eV for holes and 0.1 for electrons, against a measured 1.2 and 2.8 (Supardan and colleagues, 2019)."], "against_photoemission": "This very pair wasn't compared. In the check's Al₂O₃ on GaN, the insulator's conduction edge over the channel's valence edge is 0.13 eV above the median of 3 series of measurements (whose values span 0.8 eV), and the barrier for holes is within 0.1 eV of the median of 2 series of measurements (whose values span 0.8 eV). In the check's Al₀.₆₄Ti₀.₃₆O₁.₆₈ on GaN, the insulator's conduction edge over the channel's valence edge is 1.55 eV above one group's measured value, and the barrier for holes is 0.66 eV above one group's measured value. This design may miss by another amount.", "quench_ps": 14.1, "partly_crystallised": false, "strongest_bragg_peak_of_the_cations": 0.221, "barriers_ev": {"electrons": 3.543, "holes": 1.441}, "r2scan_gap_at_one_k_point_ev": 1.665, "largest_force_left_ev_angstrom": 0.066, "structure_from_learned_potential": {"lattice_angstrom": [[9.567, 5.524, 0.0], [-9.567, 5.524, 0.0], [0.0, 0.0, 46.959]], "sites_fractional": [["Ga", 0.9984, 0.4967, 0.5965], ["Ga", 0.1708, 0.8361, 0.5978], ["Ga", 0.0023, 0.0053, 0.5908], ["Ga", 0.1643, 0.3302, 0.5994], ["Ga", 0.3333, 0.6661, 0.5962], ["Ga", 0.332, 0.1627, 0.597], ["Ga", 0.5071, 0.507, 0.5961], ["Ga", 0.6686, 0.836, 0.5963], ["Ga", 0.497, 0.9975, 0.5968], ["Ga", 0.6634, 0.3351, 0.5975], ["Ga", 0.843, 0.6761, 0.5992], ["Ga", 0.8266, 0.1702, 0.6007], ["N", 0.1634, 0.6654, 0.5835], ["N", 0.3325, 0.9971, 0.5822], ["N", 0.1689, 0.1699, 0.5828], ["N", 0.3336, 0.4976, 0.5851], ["N", 0.5023, 0.8333, 0.5829], ["N", 0.4969, 0.3345, 0.5839], ["N", 0.6753, 0.6723, 0.5833], ["N", 0.8351, 0.0071, 0.5843], ["N", 0.6631, 0.1687, 0.5843], ["N", 0.8317, 0.5044, 0.5849], ["N", 0.0062, 0.8388, 0.584], ["N", 0.9978, 0.3277, 0.5841], ["Ga", 0.166, 0.6664, 0.5421], ["Ga", 0.3332, 0.9993, 0.5416], ["Ga", 0.1687, 0.169, 0.5414], ["Ga", 0.333, 0.4992, 0.5426], ["Ga", 0.5002, 0.8335, 0.5418], ["Ga", 0.4997, 0.3332, 0.5422], ["Ga", 0.6683, 0.6675, 0.542], ["Ga", 0.8321, 0.0016, 0.5418], ["Ga", 0.6664, 0.1669, 0.5426], ["Ga", 0.8328, 0.5006, 0.5427], ["Ga", 0.0009, 0.8324, 0.5415], ["Ga", 0.9995, 0.3315, 0.5427], ["N", 0.0, 0.5, 0.5286], ["N", 0.1667, 0.8333, 0.5286], ["N", 0.0, 0.0, 0.5286], ["N", 0.1667, 0.3333, 0.5286], ["N", 0.3333, 0.6667, 0.5286], ["N", 0.3333, 0.1667, 0.5286], ["N", 0.5, 0.5, 0.5286], ["N", 0.6667, 0.8333, 0.5286], ["N", 0.5, 0.0, 0.5286], ["N", 0.6667, 0.3333, 0.5286], ["N", 0.8333, 0.6667, 0.5286], ["N", 0.8333, 0.1667, 0.5286], ["Ga", 0.0, 0.5, 0.4869], ["Ga", 0.1667, 0.8333, 0.4869], ["Ga", 0.0, 0.0, 0.4869], ["Ga", 0.1667, 0.3333, 0.4869], ["Ga", 0.3333, 0.6667, 0.4869], ["Ga", 0.3333, 0.1667, 0.4869], ["Ga", 0.5, 0.5, 0.4869], ["Ga", 0.6667, 0.8333, 0.4869], ["Ga", 0.5, 0.0, 0.4869], ["Ga", 0.6667, 0.3333, 0.4869], ["Ga", 0.8333, 0.6667, 0.4869], ["Ga", 0.8333, 0.1667, 0.4869], ["N", 0.1667, 0.6667, 0.4732], ["N", 0.3333, 1.0, 0.4732], ["N", 0.1667, 0.1667, 0.4732], ["N", 0.3333, 0.5, 0.4732], ["N", 0.5, 0.8333, 0.4732], ["N", 0.5, 0.3333, 0.4732], ["N", 0.6667, 0.6667, 0.4732], ["N", 0.8333, 1.0, 0.4732], ["N", 0.6667, 0.1667, 0.4732], ["N", 0.8333, 0.5, 0.4732], ["N", 0.0, 0.8333, 0.4732], ["N", 1.0, 0.3333, 0.4732], ["Ga", 0.1667, 0.6667, 0.4316], ["Ga", 0.3333, 1.0, 0.4316], ["Ga", 0.1667, 0.1667, 0.4316], ["Ga", 0.3333, 0.5, 0.4316], ["Ga", 0.5, 0.8333, 0.4316], ["Ga", 0.5, 0.3333, 0.4316], ["Ga", 0.6667, 0.6667, 0.4316], ["Ga", 0.8333, 1.0, 0.4316], ["Ga", 0.6667, 0.1667, 0.4316], ["Ga", 0.8333, 0.5, 0.4316], ["Ga", 0.0, 0.8333, 0.4316], ["Ga", 1.0, 0.3333, 0.4316], ["N", 0.0, 0.5, 0.4179], ["N", 0.1667, 0.8333, 0.4179], ["N", 0.0, 0.0, 0.4179], ["N", 0.1667, 0.3333, 0.4179], ["N", 0.3333, 0.6667, 0.4179], ["N", 0.3333, 0.1667, 0.4179], ["N", 0.5, 0.5, 0.4179], ["N", 0.6667, 0.8333, 0.4179], ["N", 0.5, 0.0, 0.4179], ["N", 0.6667, 0.3333, 0.4179], ["N", 0.8333, 0.6667, 0.4179], ["N", 0.8333, 0.1667, 0.4179], ["Ga", 0.0, 0.5, 0.3763], ["Ga", 0.1667, 0.8333, 0.3763], ["Ga", 0.0, 0.0, 0.3763], ["Ga", 0.1667, 0.3333, 0.3763], ["Ga", 0.3333, 0.6667, 0.3763], ["Ga", 0.3333, 0.1667, 0.3763], ["Ga", 0.5, 0.5, 0.3763], ["Ga", 0.6667, 0.8333, 0.3763], ["Ga", 0.5, 0.0, 0.3763], ["Ga", 0.6667, 0.3333, 0.3763], ["Ga", 0.8333, 0.6667, 0.3763], ["Ga", 0.8333, 0.1667, 0.3763], ["N", 0.1667, 0.6667, 0.3626], ["N", 0.3333, 1.0, 0.3626], ["N", 0.1667, 0.1667, 0.3626], ["N", 0.3333, 0.5, 0.3626], ["N", 0.5, 0.8333, 0.3626], ["N", 0.5, 0.3333, 0.3626], ["N", 0.6667, 0.6667, 0.3626], ["N", 0.8333, 1.0, 0.3626], ["N", 0.6667, 0.1667, 0.3626], ["N", 0.8333, 0.5, 0.3626], ["N", 0.0, 0.8333, 0.3626], ["N", 1.0, 0.3333, 0.3626], ["H", 0.3333, 1.0, 0.3409], ["H", 0.1667, 0.1667, 0.3409], ["H", 0.3333, 0.5, 0.3409], ["H", 0.5, 0.8333, 0.3409], ["H", 0.6667, 0.6667, 0.3409], ["H", 0.6667, 0.1667, 0.3409], ["H", 0.8333, 0.5, 0.3409], ["H", 0.0, 0.8333, 0.3409], ["H", 1.0, 0.3333, 0.3409], ["Ga", 0.0013, 0.4974, 0.0015], ["Ga", 0.1689, 0.8361, 0.9994], ["Ga", 0.9951, 0.0027, 0.0009], ["Ga", 0.1622, 0.3344, 0.0026], ["Ga", 0.3343, 0.6735, 0.0006], ["Ga", 0.3343, 0.1791, 0.9997], ["Ga", 0.496, 0.5017, 0.9991], ["Ga", 0.6652, 0.8357, 0.0042], ["Ga", 0.5019, 0.0064, 0.9987], ["Ga", 0.6615, 0.333, 0.9988], ["Ga", 0.841, 0.6732, 0.9972], ["Ga", 0.8268, 0.1651, 0.0034], ["N", 0.1657, 0.6672, 0.0143], ["N", 0.333, 0.007, 0.0119], ["N", 0.1623, 0.1666, 0.0138], ["N", 0.3313, 0.5044, 0.014], ["N", 0.4993, 0.8398, 0.0148], ["N", 0.5, 0.341, 0.0143], ["N", 0.6703, 0.6668, 0.0119], ["N", 0.8318, 0.0001, 0.0164], ["N", 0.6618, 0.1691, 0.0148], ["N", 0.8338, 0.5032, 0.0114], ["N", 0.0026, 0.8377, 0.0127], ["N", 0.9945, 0.3316, 0.0152], ["Ga", 0.1669, 0.6668, 0.0556], ["Ga", 0.3337, 0.0012, 0.0544], ["Ga", 0.1663, 0.1661, 0.0555], ["Ga", 0.3339, 0.5012, 0.0554], ["Ga", 0.4994, 0.8347, 0.0559], ["Ga", 0.5003, 0.3345, 0.0553], ["Ga", 0.6674, 0.6654, 0.0548], ["Ga", 0.8338, 0.0002, 0.0568], ["Ga", 0.665, 0.1667, 0.0557], ["Ga", 0.8327, 0.5002, 0.0544], ["Ga", 0.0003, 0.8335, 0.0549], ["Ga", 0.9993, 0.3333, 0.0564], ["N", 0.0, 0.5, 0.0689], ["N", 0.1667, 0.8333, 0.0689], ["N", 0.0, 0.0, 0.0689], ["N", 0.1667, 0.3333, 0.0689], ["N", 0.3333, 0.6667, 0.0689], ["N", 0.3333, 0.1667, 0.0689], ["N", 0.5, 0.5, 0.0689], ["N", 0.6667, 0.8333, 0.0689], ["N", 0.5, 0.0, 0.0689], ["N", 0.6667, 0.3333, 0.0689], ["N", 0.8333, 0.6667, 0.0689], ["N", 0.8333, 0.1667, 0.0689], ["Ga", 0.0, 0.5, 0.1106], ["Ga", 0.1667, 0.8333, 0.1106], ["Ga", 0.0, 0.0, 0.1106], ["Ga", 0.1667, 0.3333, 0.1106], ["Ga", 0.3333, 0.6667, 0.1106], ["Ga", 0.3333, 0.1667, 0.1106], ["Ga", 0.5, 0.5, 0.1106], ["Ga", 0.6667, 0.8333, 0.1106], ["Ga", 0.5, 0.0, 0.1106], ["Ga", 0.6667, 0.3333, 0.1106], ["Ga", 0.8333, 0.6667, 0.1106], ["Ga", 0.8333, 0.1667, 0.1106], ["N", 0.1667, 0.6667, 0.1242], ["N", 0.3333, 1.0, 0.1242], ["N", 0.1667, 0.1667, 0.1242], ["N", 0.3333, 0.5, 0.1242], ["N", 0.5, 0.8333, 0.1242], ["N", 0.5, 0.3333, 0.1242], ["N", 0.6667, 0.6667, 0.1242], ["N", 0.8333, 1.0, 0.1242], ["N", 0.6667, 0.1667, 0.1242], ["N", 0.8333, 0.5, 0.1242], ["N", 0.0, 0.8333, 0.1242], ["N", 1.0, 0.3333, 0.1242], ["Ga", 0.1667, 0.6667, 0.1659], ["Ga", 0.3333, 1.0, 0.1659], ["Ga", 0.1667, 0.1667, 0.1659], ["Ga", 0.3333, 0.5, 0.1659], ["Ga", 0.5, 0.8333, 0.1659], ["Ga", 0.5, 0.3333, 0.1659], ["Ga", 0.6667, 0.6667, 0.1659], ["Ga", 0.8333, 1.0, 0.1659], ["Ga", 0.6667, 0.1667, 0.1659], ["Ga", 0.8333, 0.5, 0.1659], ["Ga", 0.0, 0.8333, 0.1659], ["Ga", 1.0, 0.3333, 0.1659], ["N", 0.0, 0.5, 0.1796], ["N", 0.1667, 0.8333, 0.1796], ["N", 0.0, 0.0, 0.1796], ["N", 0.1667, 0.3333, 0.1796], ["N", 0.3333, 0.6667, 0.1796], ["N", 0.3333, 0.1667, 0.1796], ["N", 0.5, 0.5, 0.1796], ["N", 0.6667, 0.8333, 0.1796], ["N", 0.5, 0.0, 0.1796], ["N", 0.6667, 0.3333, 0.1796], ["N", 0.8333, 0.6667, 0.1796], ["N", 0.8333, 0.1667, 0.1796], ["Ga", 0.0, 0.5, 0.2212], ["Ga", 0.1667, 0.8333, 0.2212], ["Ga", 0.0, 0.0, 0.2212], ["Ga", 0.1667, 0.3333, 0.2212], ["Ga", 0.3333, 0.6667, 0.2212], ["Ga", 0.3333, 0.1667, 0.2212], ["Ga", 0.5, 0.5, 0.2212], ["Ga", 0.6667, 0.8333, 0.2212], ["Ga", 0.5, 0.0, 0.2212], ["Ga", 0.6667, 0.3333, 0.2212], ["Ga", 0.8333, 0.6667, 0.2212], ["Ga", 0.8333, 0.1667, 0.2212], ["N", 0.1667, 0.6667, 0.2349], ["N", 0.3333, 1.0, 0.2349], ["N", 0.1667, 0.1667, 0.2349], ["N", 0.3333, 0.5, 0.2349], ["N", 0.5, 0.8333, 0.2349], ["N", 0.5, 0.3333, 0.2349], ["N", 0.6667, 0.6667, 0.2349], ["N", 0.8333, 1.0, 0.2349], ["N", 0.6667, 0.1667, 0.2349], ["N", 0.8333, 0.5, 0.2349], ["N", 0.0, 0.8333, 0.2349], ["N", 1.0, 0.3333, 0.2349], ["H", 0.3333, 1.0, 0.2566], ["H", 0.1667, 0.1667, 0.2566], ["H", 0.3333, 0.5, 0.2566], ["H", 0.5, 0.8333, 0.2566], ["H", 0.6667, 0.6667, 0.2566], ["H", 0.6667, 0.1667, 0.2566], ["H", 0.8333, 0.5, 0.2566], ["H", 0.0, 0.8333, 0.2566], ["H", 1.0, 0.3333, 0.2566], ["O", 0.9708, 0.1305, 0.8733], ["O", 0.468, 0.5318, 0.9608], ["O", 0.1109, 0.792, 0.8107], ["Si", 0.0871, 0.4075, 0.9407], ["O", 0.6511, 0.43, 0.7796], ["O", 0.7543, 0.1206, 0.6376], ["O", 0.309, 0.8369, 0.907], ["Al", 0.204, 0.2688, 0.785], ["O", 0.9429, 0.9189, 0.7858], ["Si", 0.4744, 0.0602, 0.8128], ["O", 0.3447, 0.2556, 0.963], ["Si", 0.2818, 0.5508, 0.8516], ["Al", 0.0217, 0.6437, 0.9453], ["O", 0.444, 0.6234, 0.8618], ["O", 0.3366, 0.8175, 0.6811], ["O", 0.0449, 0.3664, 0.6782], ["Al", 0.8552, 0.1598, 0.9003], ["O", 0.7841, 0.0003, 0.9177], ["O", 0.7893, 0.1985, 0.8682], ["Si", 0.5272, 0.6048, 0.888], ["O", 0.6456, 0.0075, 0.6833], ["Al", 0.6614, 0.1638, 0.6653], ["Al", 0.7232, 0.7065, 0.6544], ["O", 0.8783, 0.6508, 0.8398], ["O", 0.8341, 0.0225, 0.8231], ["O", 0.9572, 0.3229, 0.8194], ["Al", 0.2797, 0.57, 0.7823], ["O", 0.8851, 0.7306, 0.6388], ["Al", 0.3654, 0.0796, 0.8683], ["Si", 0.0531, 0.9737, 0.7597], ["O", 0.7925, 0.3319, 0.6793], ["O", 0.1553, 0.1422, 0.757], ["O", 0.9963, 0.9147, 0.9051], ["O", 0.4774, 0.003, 0.9583], ["O", 0.6963, 0.8356, 0.6345], ["O", 0.535, 0.2057, 0.8705], ["Al", 0.8221, 0.8068, 0.7139], ["Si", 0.5151, 0.6423, 0.736], ["Al", 0.3373, 0.8436, 0.9435], ["Si", 0.9552, 0.318, 0.785], ["Al", 0.9892, 0.8856, 0.9403], ["O", 0.9094, 0.7089, 0.9572], ["O", 0.4294, 0.5955, 0.7652], ["O", 0.6279, 0.3039, 0.9619], ["O", 0.374, 0.9854, 0.8402], ["Al", 0.4858, 0.1411, 0.7218], ["O", 0.2394, 0.5009, 0.9268], ["Al", 0.0445, 0.0194, 0.8759], ["Al", 0.3602, 0.3414, 0.7025], ["O", 0.1432, 0.3325, 0.9641], ["Al", 0.5077, 0.697, 0.9471], ["O", 0.6951, 0.5334, 0.6762], ["O", 0.1024, 0.1602, 0.8132], ["O", 0.4215, 0.4412, 0.9021], ["O", 0.1308, 0.3868, 0.7761], ["O", 0.6077, 0.8953, 0.7738], ["Al", 0.9076, 0.1905, 0.8435], ["Si", 0.7415, 0.3973, 0.7568], ["Al", 0.84, 0.5555, 0.6982], ["O", 0.0484, 0.6372, 0.9103], ["O", 0.6575, 0.8398, 0.9638], ["O", 0.8781, 0.3976, 0.7716], ["O", 0.4507, 0.9728, 0.7303], ["Si", 0.326, 0.8122, 0.6476], ["O", 0.292, 0.1076, 0.6328], ["Si", 0.0751, 0.2446, 0.667], ["O", 0.3937, 0.9534, 0.7859], ["Al", 0.2734, 0.305, 0.8829], ["O", 0.5818, 0.4461, 0.8322], ["O", 0.2744, 0.5755, 0.8186], ["O", 0.6845, 0.1974, 0.9124], ["Si", 0.5799, 0.4173, 0.6546], ["O", 0.9724, 0.3031, 0.9197], ["Al", 0.1488, 0.0729, 0.7102], ["O", 0.7915, 0.1206, 0.9662], ["O", 0.0018, 0.9252, 0.8415], ["Si", 0.2735, 0.1406, 0.9371], ["Si", 0.7875, 0.9897, 0.9509], ["Al", 0.7238, 0.0335, 0.793], ["O", 0.1709, 0.8034, 0.6387], ["O", 0.1754, 0.7823, 0.9617], ["O", 0.3423, 0.1781, 0.7165], ["O", 0.1604, 0.0005, 0.953], ["O", 0.1683, 0.9744, 0.6816], ["O", 0.6331, 0.0921, 0.8142], ["Al", 0.5587, 0.1682, 0.9381], ["Si", 0.9493, 0.4278, 0.666], ["O", 0.6724, 0.6203, 0.8798], ["Si", 0.9698, 0.0071, 0.8148], ["O", 0.9783, 0.9582, 0.7278], ["O", 0.4297, 0.3202, 0.6698], ["O", 0.3768, 0.7246, 0.9618], ["O", 0.2693, 0.7144, 0.7674], ["Al", 0.7223, 0.5326, 0.8559], ["O", 0.8722, 0.1585, 0.7742], ["O", 0.0206, 0.4929, 0.9606], ["O", 0.2124, 0.3865, 0.8608], ["O", 0.4419, 0.5058, 0.7146], ["O", 0.9197, 0.9692, 0.9624], ["O", 0.7713, 0.4287, 0.876], ["O", 0.9451, 0.0881, 0.6667], ["O", 0.2153, 0.2297, 0.9189], ["O", 0.9488, 0.4313, 0.6322], ["O", 0.3793, 0.3612, 0.7921], ["Al", 0.7622, 0.9773, 0.6614], ["O", 0.3945, 0.1275, 0.9204], ["O", 0.4514, 0.9596, 0.6347], ["O", 0.9213, 0.7424, 0.6964], ["O", 0.4692, 0.2002, 0.8064], ["O", 0.3248, 0.6774, 0.6344], ["O", 0.2367, 0.1323, 0.871], ["O", 0.1754, 0.2359, 0.6935], ["O", 0.6829, 0.7061, 0.7358], ["Al", 0.3231, 0.4031, 0.9385], ["O", 0.7473, 0.8262, 0.6825], ["Si", 0.1746, 0.7233, 0.888], ["Al", 0.3417, 0.1124, 0.6671], ["Al", 0.2126, 0.8283, 0.7813], ["Si", 0.0288, 0.7793, 0.839], ["O", 0.4828, 0.7659, 0.7248], ["O", 0.5425, 0.7138, 0.9124], ["Al", 0.4521, 0.8598, 0.759], ["Si", 0.5219, 0.3657, 0.8028], ["O", 0.812, 0.5176, 0.733], ["O", 0.1409, 0.8958, 0.7568], ["Si", 0.692, 0.2659, 0.8805], ["O", 0.5756, 0.5397, 0.6348], ["O", 0.5005, 0.1335, 0.6827], ["O", 0.6302, 0.2548, 0.7404], ["O", 0.623, 0.3176, 0.637], ["Al", 0.0391, 0.7831, 0.6665], ["O", 0.2038, 0.6213, 0.8689], ["Al", 0.4874, 0.8912, 0.7015], ["O", 0.9914, 0.5853, 0.6774], ["O", 0.1584, 0.295, 0.6374], ["O", 0.1281, 0.814, 0.8673]]}, "structure_after_r2scan": {"lattice_angstrom": [[9.567, 5.524, 0.0], [-9.567, 5.524, 0.0], [0.0, 0.0, 46.959]], "sites_fractional": [["Ga", 0.9988, 0.4935, 0.5968], ["Ga", 0.1712, 0.8342, 0.5982], ["Ga", 0.0033, 0.0036, 0.592], ["Ga", 0.1652, 0.3282, 0.5993], ["Ga", 0.3333, 0.6631, 0.5958], ["Ga", 0.3313, 0.1592, 0.5973], ["Ga", 0.5072, 0.5038, 0.5963], ["Ga", 0.6688, 0.8328, 0.5964], ["Ga", 0.497, 0.9943, 0.5969], ["Ga", 0.6639, 0.332, 0.5974], ["Ga", 0.8432, 0.6731, 0.5992], ["Ga", 0.8267, 0.1675, 0.6009], ["N", 0.1632, 0.6632, 0.5835], ["N", 0.3329, 0.9946, 0.5822], ["N", 0.1693, 0.1675, 0.5829], ["N", 0.3344, 0.4954, 0.5848], ["N", 0.5029, 0.8307, 0.5829], ["N", 0.4968, 0.3315, 0.5839], ["N", 0.6752, 0.669, 0.5832], ["N", 0.8356, 0.0043, 0.5844], ["N", 0.6632, 0.1659, 0.5842], ["N", 0.8324, 0.5017, 0.5848], ["N", 0.0064, 0.8369, 0.5841], ["N", 0.9986, 0.3252, 0.5839], ["Ga", 0.1658, 0.6662, 0.5423], ["Ga", 0.3332, 0.999, 0.5418], ["Ga", 0.1684, 0.1684, 0.5417], ["Ga", 0.3331, 0.4988, 0.5427], ["Ga", 0.5003, 0.8334, 0.5419], ["Ga", 0.4994, 0.3327, 0.5424], ["Ga", 0.6683, 0.6671, 0.5421], ["Ga", 0.8327, 0.0016, 0.5422], ["Ga", 0.6663, 0.1665, 0.5427], ["Ga", 0.8329, 0.5004, 0.5428], ["Ga", 0.0011, 0.8325, 0.5419], ["Ga", 0.9996, 0.3312, 0.5428], ["N", 0.0, 0.5, 0.5286], ["N", 0.1667, 0.8333, 0.5286], ["N", 0.0, 0.0, 0.5286], ["N", 0.1667, 0.3333, 0.5286], ["N", 0.3333, 0.6667, 0.5286], ["N", 0.3333, 0.1667, 0.5286], ["N", 0.5, 0.5, 0.5286], ["N", 0.6667, 0.8333, 0.5286], ["N", 0.5, 0.0, 0.5286], ["N", 0.6667, 0.3333, 0.5286], ["N", 0.8333, 0.6667, 0.5286], ["N", 0.8333, 0.1667, 0.5286], ["Ga", 0.0, 0.5, 0.4869], ["Ga", 0.1667, 0.8333, 0.4869], ["Ga", 0.0, 0.0, 0.4869], ["Ga", 0.1667, 0.3333, 0.4869], ["Ga", 0.3333, 0.6667, 0.4869], ["Ga", 0.3333, 0.1667, 0.4869], ["Ga", 0.5, 0.5, 0.4869], ["Ga", 0.6667, 0.8333, 0.4869], ["Ga", 0.5, 0.0, 0.4869], ["Ga", 0.6667, 0.3333, 0.4869], ["Ga", 0.8333, 0.6667, 0.4869], ["Ga", 0.8333, 0.1667, 0.4869], ["N", 0.1667, 0.6667, 0.4732], ["N", 0.3333, 1.0, 0.4732], ["N", 0.1667, 0.1667, 0.4732], ["N", 0.3333, 0.5, 0.4732], ["N", 0.5, 0.8333, 0.4732], ["N", 0.5, 0.3333, 0.4732], ["N", 0.6667, 0.6667, 0.4732], ["N", 0.8333, 1.0, 0.4732], ["N", 0.6667, 0.1667, 0.4732], ["N", 0.8333, 0.5, 0.4732], ["N", 0.0, 0.8333, 0.4732], ["N", 1.0, 0.3333, 0.4732], ["Ga", 0.1667, 0.6667, 0.4316], ["Ga", 0.3333, 1.0, 0.4316], ["Ga", 0.1667, 0.1667, 0.4316], ["Ga", 0.3333, 0.5, 0.4316], ["Ga", 0.5, 0.8333, 0.4316], ["Ga", 0.5, 0.3333, 0.4316], ["Ga", 0.6667, 0.6667, 0.4316], ["Ga", 0.8333, 1.0, 0.4316], ["Ga", 0.6667, 0.1667, 0.4316], ["Ga", 0.8333, 0.5, 0.4316], ["Ga", 0.0, 0.8333, 0.4316], ["Ga", 1.0, 0.3333, 0.4316], ["N", 0.0, 0.5, 0.4179], ["N", 0.1667, 0.8333, 0.4179], ["N", 0.0, 0.0, 0.4179], ["N", 0.1667, 0.3333, 0.4179], ["N", 0.3333, 0.6667, 0.4179], ["N", 0.3333, 0.1667, 0.4179], ["N", 0.5, 0.5, 0.4179], ["N", 0.6667, 0.8333, 0.4179], ["N", 0.5, 0.0, 0.4179], ["N", 0.6667, 0.3333, 0.4179], ["N", 0.8333, 0.6667, 0.4179], ["N", 0.8333, 0.1667, 0.4179], ["Ga", 0.0, 0.5, 0.3763], ["Ga", 0.1667, 0.8333, 0.3763], ["Ga", 0.0, 0.0, 0.3763], ["Ga", 0.1667, 0.3333, 0.3763], ["Ga", 0.3333, 0.6667, 0.3763], ["Ga", 0.3333, 0.1667, 0.3763], ["Ga", 0.5, 0.5, 0.3763], ["Ga", 0.6667, 0.8333, 0.3763], ["Ga", 0.5, 0.0, 0.3763], ["Ga", 0.6667, 0.3333, 0.3763], ["Ga", 0.8333, 0.6667, 0.3763], ["Ga", 0.8333, 0.1667, 0.3763], ["N", 0.1667, 0.6667, 0.3626], ["N", 0.3333, 1.0, 0.3626], ["N", 0.1667, 0.1667, 0.3626], ["N", 0.3333, 0.5, 0.3626], ["N", 0.5, 0.8333, 0.3626], ["N", 0.5, 0.3333, 0.3626], ["N", 0.6667, 0.6667, 0.3626], ["N", 0.8333, 1.0, 0.3626], ["N", 0.6667, 0.1667, 0.3626], ["N", 0.8333, 0.5, 0.3626], ["N", 0.0, 0.8333, 0.3626], ["N", 1.0, 0.3333, 0.3626], ["H", 0.3333, 1.0, 0.3409], ["H", 0.1667, 0.1667, 0.3409], ["H", 0.3333, 0.5, 0.3409], ["H", 0.5, 0.8333, 0.3409], ["H", 0.6667, 0.6667, 0.3409], ["H", 0.6667, 0.1667, 0.3409], ["H", 0.8333, 0.5, 0.3409], ["H", 0.0, 0.8333, 0.3409], ["H", 1.0, 0.3333, 0.3409], ["Ga", 0.002, 0.4961, 0.0009], ["Ga", 0.17, 0.837, 0.9986], ["Ga", 0.9973, 0.0025, 1.0], ["Ga", 0.1578, 0.3288, 0.0015], ["Ga", 0.3338, 0.6709, 0.0002], ["Ga", 0.3348, 0.1794, 0.0004], ["Ga", 0.4981, 0.5007, 0.9988], ["Ga", 0.6663, 0.835, 0.0038], ["Ga", 0.504, 0.0041, 0.9997], ["Ga", 0.6628, 0.3311, 0.9991], ["Ga", 0.8422, 0.6714, 0.9971], ["Ga", 0.8301, 0.1656, 0.0025], ["N", 0.1665, 0.6675, 0.0138], ["N", 0.3345, 0.0068, 0.0119], ["N", 0.163, 0.1651, 0.0143], ["N", 0.3294, 0.5, 0.0128], ["N", 0.4993, 0.8361, 0.015], ["N", 0.5015, 0.3406, 0.0144], ["N", 0.6713, 0.6663, 0.012], ["N", 0.8336, 0.9998, 0.0159], ["N", 0.6642, 0.1679, 0.015], ["N", 0.8349, 0.5022, 0.0114], ["N", 0.0035, 0.837, 0.0125], ["N", 0.994, 0.3325, 0.0159], ["Ga", 0.1668, 0.6668, 0.0552], ["Ga", 0.3335, 0.001, 0.0544], ["Ga", 0.1659, 0.166, 0.0555], ["Ga", 0.333, 0.5002, 0.0548], ["Ga", 0.4994, 0.8342, 0.0559], ["Ga", 0.5006, 0.3345, 0.0553], ["Ga", 0.6677, 0.6654, 0.0546], ["Ga", 0.834, 0.0005, 0.0564], ["Ga", 0.6659, 0.1667, 0.0556], ["Ga", 0.8332, 0.5002, 0.0542], ["Ga", 0.0005, 0.8338, 0.0545], ["Ga", 0.9991, 0.3334, 0.0564], ["N", 0.0, 0.5, 0.0689], ["N", 0.1667, 0.8333, 0.0689], ["N", 0.0, 0.0, 0.0689], ["N", 0.1667, 0.3333, 0.0689], ["N", 0.3333, 0.6667, 0.0689], ["N", 0.3333, 0.1667, 0.0689], ["N", 0.5, 0.5, 0.0689], ["N", 0.6667, 0.8333, 0.0689], ["N", 0.5, 0.0, 0.0689], ["N", 0.6667, 0.3333, 0.0689], ["N", 0.8333, 0.6667, 0.0689], ["N", 0.8333, 0.1667, 0.0689], ["Ga", 0.0, 0.5, 0.1106], ["Ga", 0.1667, 0.8333, 0.1106], ["Ga", 0.0, 0.0, 0.1106], ["Ga", 0.1667, 0.3333, 0.1106], ["Ga", 0.3333, 0.6667, 0.1106], ["Ga", 0.3333, 0.1667, 0.1106], ["Ga", 0.5, 0.5, 0.1106], ["Ga", 0.6667, 0.8333, 0.1106], ["Ga", 0.5, 0.0, 0.1106], ["Ga", 0.6667, 0.3333, 0.1106], ["Ga", 0.8333, 0.6667, 0.1106], ["Ga", 0.8333, 0.1667, 0.1106], ["N", 0.1667, 0.6667, 0.1242], ["N", 0.3333, 1.0, 0.1242], ["N", 0.1667, 0.1667, 0.1242], ["N", 0.3333, 0.5, 0.1242], ["N", 0.5, 0.8333, 0.1242], ["N", 0.5, 0.3333, 0.1242], ["N", 0.6667, 0.6667, 0.1242], ["N", 0.8333, 1.0, 0.1242], ["N", 0.6667, 0.1667, 0.1242], ["N", 0.8333, 0.5, 0.1242], ["N", 0.0, 0.8333, 0.1242], ["N", 1.0, 0.3333, 0.1242], ["Ga", 0.1667, 0.6667, 0.1659], ["Ga", 0.3333, 1.0, 0.1659], ["Ga", 0.1667, 0.1667, 0.1659], ["Ga", 0.3333, 0.5, 0.1659], ["Ga", 0.5, 0.8333, 0.1659], ["Ga", 0.5, 0.3333, 0.1659], ["Ga", 0.6667, 0.6667, 0.1659], ["Ga", 0.8333, 1.0, 0.1659], ["Ga", 0.6667, 0.1667, 0.1659], ["Ga", 0.8333, 0.5, 0.1659], ["Ga", 0.0, 0.8333, 0.1659], ["Ga", 1.0, 0.3333, 0.1659], ["N", 0.0, 0.5, 0.1796], ["N", 0.1667, 0.8333, 0.1796], ["N", 0.0, 0.0, 0.1796], ["N", 0.1667, 0.3333, 0.1796], ["N", 0.3333, 0.6667, 0.1796], ["N", 0.3333, 0.1667, 0.1796], ["N", 0.5, 0.5, 0.1796], ["N", 0.6667, 0.8333, 0.1796], ["N", 0.5, 0.0, 0.1796], ["N", 0.6667, 0.3333, 0.1796], ["N", 0.8333, 0.6667, 0.1796], ["N", 0.8333, 0.1667, 0.1796], ["Ga", 0.0, 0.5, 0.2212], ["Ga", 0.1667, 0.8333, 0.2212], ["Ga", 0.0, 0.0, 0.2212], ["Ga", 0.1667, 0.3333, 0.2212], ["Ga", 0.3333, 0.6667, 0.2212], ["Ga", 0.3333, 0.1667, 0.2212], ["Ga", 0.5, 0.5, 0.2212], ["Ga", 0.6667, 0.8333, 0.2212], ["Ga", 0.5, 0.0, 0.2212], ["Ga", 0.6667, 0.3333, 0.2212], ["Ga", 0.8333, 0.6667, 0.2212], ["Ga", 0.8333, 0.1667, 0.2212], ["N", 0.1667, 0.6667, 0.2349], ["N", 0.3333, 1.0, 0.2349], ["N", 0.1667, 0.1667, 0.2349], ["N", 0.3333, 0.5, 0.2349], ["N", 0.5, 0.8333, 0.2349], ["N", 0.5, 0.3333, 0.2349], ["N", 0.6667, 0.6667, 0.2349], ["N", 0.8333, 1.0, 0.2349], ["N", 0.6667, 0.1667, 0.2349], ["N", 0.8333, 0.5, 0.2349], ["N", 0.0, 0.8333, 0.2349], ["N", 1.0, 0.3333, 0.2349], ["H", 0.3333, 1.0, 0.2566], ["H", 0.1667, 0.1667, 0.2566], ["H", 0.3333, 0.5, 0.2566], ["H", 0.5, 0.8333, 0.2566], ["H", 0.6667, 0.6667, 0.2566], ["H", 0.6667, 0.1667, 0.2566], ["H", 0.8333, 0.5, 0.2566], ["H", 0.0, 0.8333, 0.2566], ["H", 1.0, 0.3333, 0.2566], ["O", 0.9547, 0.1143, 0.8721], ["O", 0.4834, 0.5301, 0.9599], ["O", 0.1109, 0.785, 0.8111], ["Si", 0.0755, 0.3808, 0.9421], ["O", 0.6532, 0.4175, 0.7779], ["O", 0.7496, 0.1105, 0.6372], ["O", 0.3204, 0.8263, 0.9073], ["Al", 0.2051, 0.2516, 0.7845], ["O", 0.9396, 0.8998, 0.7853], ["Si", 0.4826, 0.0488, 0.8099], ["O", 0.3371, 0.2591, 0.9637], ["Si", 0.2838, 0.5376, 0.8516], ["Al", 0.0265, 0.6396, 0.9443], ["O", 0.4479, 0.6163, 0.8607], ["O", 0.3332, 0.8041, 0.6806], ["O", 0.0424, 0.354, 0.678], ["Al", 0.8447, 0.1517, 0.8999], ["O", 0.7818, 0.9928, 0.9175], ["O", 0.762, 0.1687, 0.8675], ["Si", 0.5328, 0.5982, 0.8866], ["O", 0.6437, 0.9948, 0.6828], ["Al", 0.6607, 0.1531, 0.6655], ["Al", 0.7231, 0.6979, 0.6546], ["O", 0.9003, 0.6331, 0.8466], ["O", 0.8288, 0.999, 0.8215], ["O", 0.9472, 0.2941, 0.819], ["Al", 0.2769, 0.5543, 0.7822], ["O", 0.8843, 0.7227, 0.6387], ["Al", 0.3303, 0.026, 0.8635], ["Si", 0.0503, 0.956, 0.7594], ["O", 0.7911, 0.3225, 0.6789], ["O", 0.1546, 0.1249, 0.7558], ["O", 0.0026, 0.9113, 0.9058], ["O", 0.4845, 0.9928, 0.96], ["O", 0.6957, 0.8268, 0.6344], ["O", 0.4954, 0.1488, 0.8741], ["Al", 0.819, 0.7928, 0.7138], ["Si", 0.5113, 0.6264, 0.7355], ["Al", 0.3431, 0.8414, 0.9439], ["Si", 0.953, 0.2957, 0.7846], ["Al", 0.9869, 0.8804, 0.941], ["O", 0.9128, 0.7034, 0.9572], ["O", 0.4234, 0.576, 0.7644], ["O", 0.6277, 0.2989, 0.9624], ["O", 0.3766, 0.961, 0.8352], ["Al", 0.4842, 0.1265, 0.7211], ["O", 0.2378, 0.4704, 0.9329], ["Al", 0.0359, 0.0114, 0.8761], ["Al", 0.3582, 0.3279, 0.702], ["O", 0.0786, 0.2779, 0.9665], ["Al", 0.507, 0.6902, 0.9466], ["O", 0.6937, 0.5229, 0.6761], ["O", 0.1052, 0.1373, 0.812], ["O", 0.4314, 0.4319, 0.9003], ["O", 0.1293, 0.3683, 0.7765], ["O", 0.6037, 0.8761, 0.7715], ["Al", 0.8752, 0.1576, 0.8425], ["Si", 0.7425, 0.3798, 0.7559], ["Al", 0.8391, 0.5421, 0.6977], ["O", 0.0526, 0.64, 0.9089], ["O", 0.6525, 0.8336, 0.9635], ["O", 0.8749, 0.3746, 0.7712], ["O", 0.4489, 0.9576, 0.7285], ["Si", 0.3215, 0.8009, 0.6473], ["O", 0.2847, 0.0962, 0.6326], ["Si", 0.0761, 0.2354, 0.6663], ["O", 0.3977, 0.9509, 0.7821], ["Al", 0.2824, 0.2884, 0.8816], ["O", 0.5934, 0.4472, 0.8302], ["O", 0.2711, 0.5587, 0.8185], ["O", 0.6764, 0.1792, 0.9131], ["Si", 0.578, 0.4087, 0.6545], ["O", 0.9696, 0.3003, 0.9172], ["Al", 0.1485, 0.0617, 0.7109], ["O", 0.78, 0.1117, 0.9658], ["O", 0.9956, 0.9068, 0.8421], ["Si", 0.2689, 0.1327, 0.9394], ["Si", 0.7821, 0.9834, 0.9507], ["Al", 0.7251, 0.0112, 0.7903], ["O", 0.1671, 0.7928, 0.6385], ["O", 0.1788, 0.7833, 0.9607], ["O", 0.3425, 0.1662, 0.7158], ["O", 0.1509, 0.0006, 0.9568], ["O", 0.1663, 0.963, 0.6817], ["O", 0.6398, 0.076, 0.8114], ["Al", 0.5589, 0.1572, 0.9402], ["Si", 0.9484, 0.417, 0.6657], ["O", 0.6799, 0.6187, 0.8782], ["Si", 0.9685, 0.9887, 0.8144], ["O", 0.9756, 0.9429, 0.7275], ["O", 0.4273, 0.309, 0.6691], ["O", 0.3741, 0.7145, 0.9614], ["O", 0.2693, 0.7021, 0.7682], ["Al", 0.7249, 0.5201, 0.8561], ["O", 0.8756, 0.138, 0.7725], ["O", 0.0225, 0.4878, 0.9598], ["O", 0.221, 0.3757, 0.8615], ["O", 0.4411, 0.4922, 0.7136], ["O", 0.9107, 0.9591, 0.9625], ["O", 0.7303, 0.3891, 0.8756], ["O", 0.946, 0.0793, 0.6637], ["O", 0.2243, 0.2217, 0.918], ["O", 0.9461, 0.419, 0.6318], ["O", 0.3809, 0.3414, 0.7914], ["Al", 0.7622, 0.9678, 0.661], ["O", 0.3889, 0.1096, 0.9269], ["O", 0.4452, 0.9487, 0.6342], ["O", 0.9179, 0.7288, 0.6962], ["O", 0.4855, 0.1947, 0.8077], ["O", 0.3219, 0.6672, 0.634], ["O", 0.2273, 0.1119, 0.8694], ["O", 0.1733, 0.2224, 0.6928], ["O", 0.6793, 0.6901, 0.7353], ["Al", 0.3487, 0.3986, 0.9363], ["O", 0.7485, 0.8183, 0.6825], ["Si", 0.1862, 0.7182, 0.8883], ["Al", 0.3386, 0.101, 0.6667], ["Al", 0.2152, 0.8191, 0.7816], ["Si", 0.0367, 0.7728, 0.8404], ["O", 0.4771, 0.7478, 0.7236], ["O", 0.539, 0.6993, 0.9118], ["Al", 0.4486, 0.8455, 0.7573], ["Si", 0.5286, 0.3565, 0.8019], ["O", 0.8158, 0.5, 0.7323], ["O", 0.1373, 0.8777, 0.7565], ["Si", 0.6582, 0.2273, 0.8806], ["O", 0.5744, 0.5323, 0.6348], ["O", 0.4988, 0.1227, 0.6818], ["O", 0.6296, 0.2376, 0.7397], ["O", 0.6216, 0.3111, 0.6364], ["Al", 0.0387, 0.7738, 0.6669], ["O", 0.2081, 0.6123, 0.8689], ["Al", 0.4855, 0.8749, 0.7005], ["O", 0.9915, 0.575, 0.6768], ["O", 0.1634, 0.2934, 0.6372], ["O", 0.1589, 0.8288, 0.8671]]}, "definitions": "The barrier for holes is the channel's valence edge less the insulator's, and that for electrons is the insulator's conduction edge less the channel's. By our own rule, the glass's valence edge passes over one filled level for every 20 anions, which in oxides usually puts it 0.2 to 0.7 eV under the highest, and with nitrogen can put it further. Its conduction edge passes over up to as many empty levels that are spread over fewer than ten atoms.", "run_times": ["r²SCAN and HSE06 on the channel's crystal (4 atoms): 11 s on 16 vCPUs (Intel Xeon).", "melt, quench and vibrations of the glass with PET-MAD, 6 runs (116 atoms): 2,317 to 2,415 s each on 4 vCPUs (AMD EPYC).", "r²SCAN relaxation of the glass in the DFT code, 6 runs (116 atoms): 118 to 211 s each on 16 vCPUs (AMD EPYC, Intel Xeon).", "levels of the glass in the DFT code, once with HSE06 and twice with dielectric-dependent PBE0, 6 runs (116 atoms): 167 to 314 s each on 16 vCPUs (AMD EPYC, Intel Xeon).", "melt and quench of the insulator on the channel with PET-MAD, 10 runs (304 atoms): 1,662 to 3,035 s each on 16 vCPUs (AMD EPYC).", "r²SCAN relaxation of the stack in the DFT code, 10 runs (394 atoms): 287 to 1,329 s each on 16 vCPUs (AMD EPYC, Intel Xeon)."]}